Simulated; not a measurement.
{"formula": "LiFePO4", "space_group": "Pnma", "property": "the electronic and static permittivities, Born charges and optical vibrations at Γ", "method": {"name": "the dielectric response, starting from the crystal as relaxed in r²SCAN+U (U = 2.5 eV on Fe)", "program": "our DFT code", "run_in": "PBEsol+U", "as_run": ["Perturbation theory here doesn't take r²SCAN+U with spin, so the crystal was relaxed again in PBEsol+U, with a U of 3.5 eV on Fe. Its cell is then 0.3% smaller, and its gap on the k-mesh is 3.25 eV."], "by_quantity": ["birefringence: PBEsol+U, of the electrons alone, at long wavelengths, on the crystal relaxed again in that, with a U of 3.5 eV on Fe; in size", "electronic permittivity, static permittivity: PBEsol+U, on the crystal relaxed again in that, with a U of 3.5 eV on Fe", "refractive index: PBEsol+U, of the electrons alone, at long wavelengths, on the crystal relaxed again in that, with a U of 3.5 eV on Fe"], "in_general": "Perturbation theory gives the electronic permittivity and Born charges, without dispersion corrections. Where it can't take the ground state's functional, the crystal is relaxed in another. Harmonic vibrations give the ions' part. Against measurements, r²SCAN's electronic permittivity was typically 5% off (HSE06's 2%), at worst 31% high or 66% low, and the top frequency 3%. Across 120 crystals, r²SCAN's static permittivity was typically 4% off below 20, and 21% above. Our DFT code gives the electrons' response and force constants. A repeat uses VASP. Our own scripts take slopes where VASP gives only forces or Berry phases, impose symmetry and sum rules, find the modes, and apply Gonze and Lee's formulas.", "caveats": ["In our tests on other crystals, without a U, PBEsol's electronic permittivity was typically 10% above measurement, and more at narrow gaps."]}, "notes": ["Our DFT code calculated the response to a field and the vibrations at Γ by perturbation theory in PBEsol+U, for the relaxed crystal, in its magnetic order."], "values": {"electronic_permittivity": 3.24, "static_permittivity": 8.8, "refractive_index": 1.799, "birefringence": 0.024, "lowest_optical_vibration_at_Γ_in_cm⁻¹": 83, "highest_vibration_at_Γ_without_the_longitudinal_shift_in_cm⁻¹": 1102, "highest_vibration_at_Γ_with_the_longitudinal_shift_in_cm⁻¹": 1137}, "structure": {"cell": {"a": 10.317, "b": 6.009, "c": 4.688}, "sites": [["Li", "4a", 0, 0, 0], ["Fe", "4c", 0.2186, 0.25, 0.4716], ["P", "4c", 0.4063, 0.25, 0.9169], ["O", "4c", 0.044, 0.25, 0.7102], ["O", "4c", 0.4051, 0.25, 0.2419], ["O", "8d", 0.1651, 0.5462, 0.2843]], "relaxed_in": "r²SCAN+U (U = 2.5 eV on Fe)", "starting_structure": "a measured one from the Crystallography Open Database"}, "notes_on_the_results": {"notes": ["Perturbation theory here doesn't take r²SCAN+U with spin, so the crystal was relaxed again in PBEsol+U, with a U of 3.5 eV on Fe. Its cell is then 0.3% smaller, and its gap on the k-mesh is 3.25 eV. In our tests on other crystals, without a U, PBEsol's electronic permittivity was typically 10% above measurement, and more at narrow gaps.", "Electronic permittivity ε∞, with the ions held: 3.24 along a, 3.28 along b and 3.19 along c, with a mean of 3.24. Well below the gap and above the vibrations, the mean gives a refractive index of 1.799, and the birefringence is 0.024.", "Born charges in e, as means over directions: Li +1.12 (principal values +0.84, +1.17 and +1.35), Fe +2.39 (principal values +2.06, +2.50 and +2.60), P +3.44, O1 −1.70 (principal values −2.46, −1.37 and −1.27), O2 −1.64 (principal values −2.41, −1.34 and −1.19), O3 −1.81 (principal values −2.58, −1.67 and −1.16).", "Static permittivity, with the ions free and the cell held: 9.32 along a, 8.75 along b and 8.30 along c, with a mean of 8.79. Of the 5.56 that the ions add to the mean, 1.28 comes from the vibration at 226 cm⁻¹ (kinetic energy 49% Li, 27% O and 16% Fe), 0.59 from that at 343 cm⁻¹ (50% Li and 40% O) and 0.53 from that at 185 cm⁻¹ (68% O and 24% Fe). The polar vibrations' mean frequency, weighted by what each adds and taken over inverse squares, is 263 cm⁻¹.", "Optical vibrations at Γ, without the longitudinal shift, run from 83 to 1102 cm⁻¹, and number 81. The lowest one's kinetic energy is 44% O, 24% P and 22% Fe, and the highest one's 56% O and 42% P. With the field that a long polar wave brings, the highest frequency in any direction is 1137 cm⁻¹."]}, "run_times": {"this_calculation": ["Our DFT code, PBEsol+U single point, 2 runs (28 atoms, 36 k-points, spin-polarised): 30 to 57 s each on 4 vCPUs.", "Our DFT code, PBEsol+U single point (28 atoms, 140 k-points, spin-polarised): 25 s on 16 vCPUs (AMD EPYC).", "Our DFT code, PBEsol+U search for the lowest filling of the orbitals (28 atoms, 12 k-points, spin-polarised, light settings): 61 s on 4 vCPUs (Intel Xeon).", "Our DFT code, PBEsol+U relaxation (28 atoms, 36 k-points, spin-polarised, 6 steps): 45 s on 16 vCPUs (AMD EPYC).", "Our DFT code, PBEsol+U single point with band energies, 2 runs (28 atoms, 140 k-points, spin-polarised): 36 s (bands at 15 k-points) and 57 s (bands at 73 k-points) on 16 vCPUs (AMD EPYC).", "Our DFT code, PBEsol+U DFPT Γ-point phonons, permittivity and Born charges with their ground state (28 atoms, 36 k-points, spin-polarised): 34 min on 16 vCPUs (AMD EPYC).", "Together these used 9.9 vCPU-hours."]}}